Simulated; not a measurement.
{"series": "Permittivity and gap: rutile TiO₂ with n times 1 P for Ti and 1 N for O, in the lowest arrangement found, stress-free", "what_changes": "the share", "about": "These values are gathered from the members' own records, and the series may have further members that aren't given here. A pair of members is compared in the methods that have both. The methods disagree on it if two put it in opposite orders, each by more than any stated margin, and it's otherwise too close to tell if one is within that margin. Signs are counted likewise. A percentage is null where the mean size is within the margin. Agreement between methods doesn't show that they're right.", "quantities": [{"quantity": "1000 over the mean static permittivity", "methods_and_checks": [{"for": ["n = 0"], "about": "DFT in VASP at 0 K, in small ordered cells, from structures that the learned potential PET-MAD proposed. Each functional has its own relaxations. A ferroelectric cell's permittivity is that of one frozen domain. So a dopant or strain that makes it more polar can lower it here, and yet raise it at room temperature, by bringing the Curie point nearer. No such permittivity has a check against measurements. Of the checks against measurements that bear on such cells, r²SCAN+rVV10 passed 1 and missed 2, as the members' records say. Undoped rutile TiO₂ is much too soft here. Its permittivity in r²SCAN+rVV10 is about 270 along a and 440 along c, against a measured 90 and 167 at room temperature, and 115 and 251 at 4 K (Samara and Peercy). So it probably turns polar too readily with strain or dopants. In PBEsol even the stress-free crystal distorts, by its vibration at (½, ½, ¼), which the real one doesn't."}, {"for": ["n = 1 in 16 formula units, Ti₁₅PO₃₁N", "n = 1 in 8 formula units, Ti₇PO₁₅N", "n = 2 in 8 formula units, Ti₆P₂O₁₄N₂"], "about": "DFT in VASP at 0 K, in small ordered cells, from structures that the learned potential PET-MAD proposed. Each functional has its own relaxations. A ferroelectric cell's permittivity is that of one frozen domain. So a dopant or strain that makes it more polar can lower it here, and yet raise it at room temperature, by bringing the Curie point nearer. No such permittivity has a check against measurements. Of the checks against measurements that bear on such cells, r²SCAN+rVV10 passed 1 and missed 3, as the members' records say. It missed the check of changes with doping and alloying. A doped cell is one arrangement in one shape of cell, either of which can decide the sign of a change. Undoped rutile TiO₂ is much too soft here. Its permittivity in r²SCAN+rVV10 is about 270 along a and 440 along c, against a measured 90 and 167 at room temperature, and 115 and 251 at 4 K (Samara and Peercy). So it probably turns polar too readily with strain or dopants. In PBEsol even the stress-free crystal distorts, by its vibration at (½, ½, ¼), which the real one doesn't."}], "members": [{"member": "n = 0", "note": "Its own record lists a doubt.", "r²SCAN+rVV10": 3.1, "PBEsol": 2.1, "LDA": 4.1}, {"member": "n = 1 in 16 formula units, Ti₁₅PO₃₁N", "note": "By formal charges, its ions' shifts give a polarisation in µC/cm² of 32 in r²SCAN+rVV10, 32.4 in PBEsol and 32.7 in the LDA. Its own record lists a doubt.", "r²SCAN+rVV10": 10.4, "PBEsol": 8.5, "LDA": 11.2}, {"member": "n = 1 in 8 formula units, Ti₇PO₁₅N", "note": "By formal charges, its ions' shifts give a polarisation in µC/cm² of 26.8 in r²SCAN+rVV10, 26.4 in PBEsol and 27.2 in the LDA. Its own record lists a doubt.", "r²SCAN+rVV10": 14.8, "PBEsol": 13.4, "LDA": 15.4}, {"member": "n = 2 in 8 formula units, Ti₆P₂O₁₄N₂", "note": "By formal charges, its ions' shifts give a polarisation in µC/cm² of 59.8 in r²SCAN+rVV10, 65.4 in PBEsol and 56.8 in the LDA. Its own record lists a doubt.", "r²SCAN+rVV10": 32.3, "PBEsol": 36.2, "LDA": 28.4}], "agreement": {"margin": 0.4, "all methods": {"on_each_member's_sign": {"agree": 4, "disagree": 0}, "on_each_pair's_order": {"agree": 6, "disagree": 0}}, "PBEsol against r²SCAN+rVV10": {"on_each_member's_sign": {"agree": 4, "disagree": 0}, "on_each_pair's_order": {"agree": 6, "disagree": 0}, "mean_difference": -0.1, "mean_absolute_difference_as_percent_of_the_mean_size": 13.5, "mean_absolute_difference_in_changes_between_members_as_percent_of_their_mean_size": 19.3}, "LDA against r²SCAN+rVV10": {"on_each_member's_sign": {"agree": 4, "disagree": 0}, "on_each_pair's_order": {"agree": 6, "disagree": 0}, "mean_difference": -0.375, "mean_absolute_difference_as_percent_of_the_mean_size": 10.4, "mean_absolute_difference_in_changes_between_members_as_percent_of_their_mean_size": 16.2}}}, {"quantity": "the permittivity between fields of ±1 MV/cm along the most polarisable axis", "methods_and_checks": [{"for": ["n = 0"], "about": "DFT in VASP at 0 K, in small ordered cells, from structures that the learned potential PET-MAD proposed. Each functional has its own relaxations. Of the checks against measurements that bear on such cells, r²SCAN+rVV10 passed none and missed 1, as the members' records say."}, {"for": ["n = 1 in 16 formula units, Ti₁₅PO₃₁N", "n = 1 in 8 formula units, Ti₇PO₁₅N", "n = 2 in 8 formula units, Ti₆P₂O₁₄N₂"], "about": "DFT in VASP at 0 K, in small ordered cells, from structures that the learned potential PET-MAD proposed. Each functional has its own relaxations. Of the checks against measurements that bear on such cells, r²SCAN+rVV10 passed none and missed 1, as the members' records say. A doped cell is one arrangement in one shape of cell, either of which can decide the sign of a change."}], "members": [{"member": "n = 0", "note": "Its own record lists a doubt.", "r²SCAN+rVV10": 304.0, "PBEsol": 415.0, "LDA": 272.0}, {"member": "n = 1 in 16 formula units, Ti₁₅PO₃₁N", "note": "Its own record lists a doubt.", "r²SCAN+rVV10": 139.0, "PBEsol": 175.0, "LDA": 131.0}, {"member": "n = 1 in 8 formula units, Ti₇PO₁₅N", "note": "Its own record lists a doubt.", "r²SCAN+rVV10": 79.3, "PBEsol": 89.1, "LDA": 72.9}, {"member": "n = 2 in 8 formula units, Ti₆P₂O₁₄N₂", "note": "Its own record lists a doubt.", "r²SCAN+rVV10": 50.4, "PBEsol": 47.0, "LDA": 51.9}], "agreement": {"margin": 8.2, "all methods": {"on_each_member's_sign": {"agree": 4, "disagree": 0}, "on_each_pair's_order": {"agree": 6, "disagree": 0}}, "PBEsol against r²SCAN+rVV10": {"on_each_member's_sign": {"agree": 4, "disagree": 0}, "on_each_pair's_order": {"agree": 6, "disagree": 0}, "mean_difference": 38.4, "mean_absolute_difference_as_percent_of_the_mean_size": 28.0, "mean_absolute_difference_in_changes_between_members_as_percent_of_their_mean_size": 45.0}, "LDA against r²SCAN+rVV10": {"on_each_member's_sign": {"agree": 4, "disagree": 0}, "on_each_pair's_order": {"agree": 6, "disagree": 0}, "mean_difference": -11.2, "mean_absolute_difference_as_percent_of_the_mean_size": 8.4, "mean_absolute_difference_in_changes_between_members_as_percent_of_their_mean_size": 12.4}}}, {"quantity": "the gap, in eV", "methods_and_checks": [{"for": ["n = 0"], "about": "DFT in VASP at 0 K, in small ordered cells, from structures that the learned potential PET-MAD proposed. Each functional has its own relaxations, but for the hybrids and any G₀W₀, which are on the r²SCAN+rVV10 structures. Of the checks against measurements that bear on such cells, HSE06 passed 1 and missed none, as the members' records say."}, {"for": ["n = 1 in 16 formula units, Ti₁₅PO₃₁N", "n = 1 in 8 formula units, Ti₇PO₁₅N", "n = 2 in 8 formula units, Ti₆P₂O₁₄N₂"], "about": "DFT in VASP at 0 K, in small ordered cells, from structures that the learned potential PET-MAD proposed. Each functional has its own relaxations, but for the hybrids and any G₀W₀, which are on the r²SCAN+rVV10 structures. Of the checks against measurements that bear on such cells, HSE06 passed 1 and missed none, as the members' records say. A doped cell is one arrangement in one shape of cell, either of which can decide the sign of a change."}], "members": [{"member": "n = 0", "note": "Its own record lists a doubt.", "r²SCAN+rVV10": 2.21, "PBEsol": 1.87, "LDA": 1.84, "HSE06": 3.4, "dielectric-dependent hybrid": 3.0, "G₀W₀": 3.56}, {"member": "n = 1 in 16 formula units, Ti₁₅PO₃₁N", "note": "Its own record lists a doubt.", "r²SCAN+rVV10": 2.31, "PBEsol": 1.96, "LDA": 1.94, "HSE06": 3.47, "dielectric-dependent hybrid": 3.24}, {"member": "n = 1 in 8 formula units, Ti₇PO₁₅N", "note": "Its own record lists a doubt.", "r²SCAN+rVV10": 2.03, "PBEsol": 1.72, "LDA": 1.66, "HSE06": 3.1, "dielectric-dependent hybrid": 2.92}, {"member": "n = 2 in 8 formula units, Ti₆P₂O₁₄N₂", "note": "Its own record lists a doubt.", "r²SCAN+rVV10": 2.55, "PBEsol": 2.39, "LDA": 2.13, "HSE06": 3.68, "dielectric-dependent hybrid": 3.61}], "agreement": {"margin": 0.02, "all methods": {"on_each_member's_sign": {"agree": 4, "disagree": 0}, "on_each_pair's_order": {"agree": 6, "disagree": 0}}, "PBEsol against r²SCAN+rVV10": {"on_each_member's_sign": {"agree": 4, "disagree": 0}, "on_each_pair's_order": {"agree": 6, "disagree": 0}, "mean_difference": -0.29, "mean_absolute_difference_as_percent_of_the_mean_size": 12.7, "mean_absolute_difference_in_changes_between_members_as_percent_of_their_mean_size": 36.1}, "LDA against r²SCAN+rVV10": {"on_each_member's_sign": {"agree": 4, "disagree": 0}, "on_each_pair's_order": {"agree": 6, "disagree": 0}, "mean_difference": -0.382, "mean_absolute_difference_as_percent_of_the_mean_size": 16.8, "mean_absolute_difference_in_changes_between_members_as_percent_of_their_mean_size": 9.0}, "HSE06 against r²SCAN+rVV10": {"on_each_member's_sign": {"agree": 4, "disagree": 0}, "on_each_pair's_order": {"agree": 6, "disagree": 0}, "mean_difference": 1.14, "mean_absolute_difference_as_percent_of_the_mean_size": 50.0, "mean_absolute_difference_in_changes_between_members_as_percent_of_their_mean_size": 23.5}, "dielectric-dependent hybrid against r²SCAN+rVV10": {"on_each_member's_sign": {"agree": 4, "disagree": 0}, "on_each_pair's_order": {"agree": 6, "disagree": 0}, "mean_difference": 0.918, "mean_absolute_difference_as_percent_of_the_mean_size": 40.3, "mean_absolute_difference_in_changes_between_members_as_percent_of_their_mean_size": 51.2}}}]}